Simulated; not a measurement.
{"formula": "C3H9Cl2N5", "space_group": "P-1", "property": "orbital make-up of the electronic states", "method": {"name": "r²SCAN+rVV10, with Löwdin's projections of the states", "program": "our DFT code", "known_error": "In our tests on 61 crystals, our DFT code and VASP agreed within 0.05 eV on a centre and 1 point on a share nine times in ten, but another choice of orbitals often changes a share by 10 to 60% of itself, and typically moves a centre by 0.1 eV, or by 0.3 for an early metal's d and 0.7 for a metal's p."}, "notes": ["Our DFT code projects the states on free atoms' orbitals, made orthogonal by Löwdin's method, and our own script averages over energy, so counts and shares are approximate.", "A shell's centre is the mean energy of the middle 80% of its filled states, over all its element's atoms, and its marks are the means around their 10% and 90% points. Its count includes its share of the bonds, so a formally empty shell has one too.", "Energies are from the valence-band top, and states are counted down to −12 eV. A shell may have gaps between its marks, so its centre is a mean and needn't be a level. Weight in a distant band can pull a mark far out, and the centre too.", "The shares of the highest filled and the lowest empty state are means over any states that are degenerate with them. Those within 0.3 eV can differ, since a flatter band nearby can outweigh that state.", "The rest of the states lies in shells that aren't named, such as most elements' outer s, or in no orbital, as between the atoms.", "The remaining notes are on the crystal's structure and ground state.", "In a crystal of molecules, the gap in r²SCAN+rVV10 was typically 35 to 45% narrower than by G₀W₀ in our tests."], "caution": "Some of these results are doubtful; see the notes after them.", "values": {"filled_shells": {"C 2p": {"electrons_per_atom": 2.4, "centre_eV": -5.53, "lower_mark_eV": -10.2, "upper_mark_eV": -0.7}, "H 1s": {"electrons_per_atom": 0.5, "centre_eV": -7.75, "lower_mark_eV": -10.5, "upper_mark_eV": -4.5}, "N 2p": {"electrons_per_atom": 3.7, "centre_eV": -6.47, "lower_mark_eV": -10.4, "upper_mark_eV": -0.7}, "Cl 3p": {"electrons_per_atom": 5.7, "centre_eV": -1.54, "lower_mark_eV": -1.9, "upper_mark_eV": -1.1}}, "shares_within_0.3_eV_of_the_valence_band_top_percent": {"N 2p": 62, "C 2p": 27, "Cl 3p": 8, "H 1s": 1, "the rest": 3}, "shares_within_0.3_eV_of_the_conduction_band_bottom_percent": {"C 2p": 51, "N 2p": 35, "H 1s": 3, "Cl 3p": 1, "the rest": 10}, "shares_of_the_highest_filled_state_percent": {"N 2p": 46, "C 2p": 44, "Cl 3p": 7, "H 1s": 1, "the rest": 3}, "shares_of_the_lowest_empty_state_percent": {"C 2p": 51, "N 2p": 34, "H 1s": 3, "the rest": 11}}, "structure": {"cell": {"a": 5.133, "b": 6.851, "c": 11.676, "alpha": 75.16, "beta": 81.67, "gamma": 88.23}, "sites": [["C", "2i", 0.045, 0.2813, 0.3688], ["C", "2i", 0.2257, 0.1868, 0.2985], ["C", "2i", 0.4104, 0.3344, 0.2385], ["H", "2i", -0.0072, 0.5893, 0.3547], ["H", "2i", 0.1344, 0.8401, 0.928], ["H", "2i", 0.2192, 0.0321, 0.2943], ["H", "2i", 0.2392, 0.9309, 0.5637], ["H", "2i", 0.2945, 0.7138, 0.5134], ["H", "2i", 0.2863, 0.5475, 0.892], ["H", "2i", 0.3181, 0.9813, 0.8041], ["H", "2i", 0.4658, 0.8622, 0.9273], ["H", "2i", 0.4775, 0.6118, 0.2737], ["N", "2i", 0.1271, 0.4736, 0.3552], ["N", "2i", 0.1748, 0.7941, 0.5606], ["N", "2i", 0.32, 0.8527, 0.8749], ["N", "2i", 0.3405, 0.5132, 0.2639], ["N", "2i", 0.3545, 0.6784, 0.8301], ["Cl", "2i", 0.2247, 0.2325, 0.9728], ["Cl", "2i", 0.3139, 0.2045, 0.6404]], "relaxed_in": "r²SCAN+rVV10", "starting_structure": "a measured one from the Crystallography Open Database"}, "ground_state": {"method": "r²SCAN+rVV10", "program": "our DFT code", "energy_above_hull_meV_per_atom": 206, "magnetic_order": "none"}, "notes_on_the_results": {"notes": ["What a shell has below the lowest energy that is counted, as in the 2s bands of N, O and F, is left out, so its count can be short. That limit may run through a band here, so the marks and centres of C 2p, H 1s and N 2p may depend on it."]}, "run_times": {"this_property": ["Our DFT code, r²SCAN+rVV10 single point with density of states (38 atoms, 60 k-points, 495-point k-mesh for the density of states): 64 s on 16 vCPUs (AMD EPYC)."]}}